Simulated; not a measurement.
{"series": "infrared bands: dissociative adsorption, as the face changes (reaction: SiH₄(g) → SiH₃* + H*; crystal: Si; cover of the other sites: none)", "what_changes": "the face", "about": "These values are gathered from the members' own records, and the series may have further members that aren't given here. A pair of members is compared in the methods that have both. The methods disagree on it if two put it in opposite orders, each by more than any stated margin, and it's otherwise too close to tell if one is within that margin. Signs are counted likewise. A percentage is null where the mean size is within the margin. Agreement between methods doesn't show that they're right.", "quantities": [{"quantity": "the harmonic wavenumber of the mean M–H stretch of MH₃, after the step, in cm⁻¹", "methods_and_checks": ["Plane-wave PAW DFT on slabs in VASP 6.6.1, with each method's force constants at its own minimum, for the atoms around the named group alone. In the quantity's name, M stands for an added group's central atom, A for one of the face's own atoms other than C, N, O or a chalcogen, and Hal for a halogen. A mean is over r²SCAN+rVV10's modes of that motion, by our code's assignment, whatever their phase or intensity, so neither it nor a highest mode need be where a member's band peaks. The other methods' modes are matched to those. Anharmonicity, which these values lack, lowers a stretch of H by about 4%, or more if it's hydrogen-bonded. Against 31 measured bands of groups on semiconductors, r²SCAN+rVV10's wavenumbers (with anharmonicity for stretches of H, and otherwise harmonic) are a median 0.6% off, or 12 cm⁻¹, with 12 too high. 30 are within 6%, and the worst is 7% off. Of 23 differences of 20 cm⁻¹ or more between like bands, 23 have the right sign, and their median error is 30%. That passed our marks, which were a median of 2.5%, nine in ten within 6%, four signs in five, and differences to 50%."], "members": [{"member": "(001)-2×1, at the two atoms of one dimer (bare Si and bare Si)", "note": "Here it's the mean Si–H stretch of SiH₃ on Si.", "r²SCAN+rVV10": 2205.0, "rev-vdW-DF2": 2132.0, "PBEsol": 2142.0}, {"member": "(111)-2×2 with adatoms, at an adatom and the nearest rest atom (bare Si and bare Si)", "note": "Here it's the mean Si–H stretch of SiH₃ on Si.", "r²SCAN+rVV10": 2199.0, "rev-vdW-DF2": 2127.0, "PBEsol": 2131.0}], "agreement": {"margin": 10.0, "all methods": {"on_each_member's_sign": {"agree": 2, "disagree": 0}, "on_each_pair's_order": {"agree": 0, "disagree": 0, "too_close_to_tell": 1}}, "rev-vdW-DF2 against r²SCAN+rVV10": {"on_each_member's_sign": {"agree": 2, "disagree": 0}, "on_each_pair's_order": {"agree": 0, "disagree": 0, "too_close_to_tell": 1}, "mean_difference": -72.5, "mean_absolute_difference_as_percent_of_the_mean_size": 3.3, "mean_absolute_difference_in_changes_between_members_as_percent_of_their_mean_size": null}, "PBEsol against r²SCAN+rVV10": {"on_each_member's_sign": {"agree": 2, "disagree": 0}, "on_each_pair's_order": {"agree": 0, "disagree": 0, "too_close_to_tell": 1}, "mean_difference": -65.5, "mean_absolute_difference_as_percent_of_the_mean_size": 3.0, "mean_absolute_difference_in_changes_between_members_as_percent_of_their_mean_size": null}}}, {"quantity": "the harmonic wavenumber of the mean A–H stretch of AH, after the step, in cm⁻¹", "methods_and_checks": ["Plane-wave PAW DFT on slabs in VASP 6.6.1, with each method's force constants at its own minimum, for the atoms around the named group alone. In the quantity's name, M stands for an added group's central atom, A for one of the face's own atoms other than C, N, O or a chalcogen, and Hal for a halogen. A mean is over r²SCAN+rVV10's modes of that motion, by our code's assignment, whatever their phase or intensity, so neither it nor a highest mode need be where a member's band peaks. The other methods' modes are matched to those. Anharmonicity, which these values lack, lowers a stretch of H by about 4%, or more if it's hydrogen-bonded. Against 31 measured bands of groups on semiconductors, r²SCAN+rVV10's wavenumbers (with anharmonicity for stretches of H, and otherwise harmonic) are a median 0.6% off, or 12 cm⁻¹, with 12 too high. 30 are within 6%, and the worst is 7% off. Of 23 differences of 20 cm⁻¹ or more between like bands, 23 have the right sign, and their median error is 30%. That passed our marks, which were a median of 2.5%, nine in ten within 6%, four signs in five, and differences to 50%."], "members": [{"member": "(001)-2×1, at the two atoms of one dimer (bare Si and bare Si)", "note": "Here it's the mean Si–H stretch of SiH on three Si.", "r²SCAN+rVV10": 2158.0, "rev-vdW-DF2": 2075.0, "PBEsol": 2087.0}, {"member": "(111)-2×2 with adatoms, at an adatom and the nearest rest atom (bare Si and bare Si)", "note": "Here it's the mean Si–H stretch of SiH on four Si.", "r²SCAN+rVV10": 2119.0, "rev-vdW-DF2": 2042.0, "PBEsol": 2048.0}], "agreement": {"margin": 10.0, "all methods": {"on_each_member's_sign": {"agree": 2, "disagree": 0}, "on_each_pair's_order": {"agree": 1, "disagree": 0}}, "rev-vdW-DF2 against r²SCAN+rVV10": {"on_each_member's_sign": {"agree": 2, "disagree": 0}, "on_each_pair's_order": {"agree": 1, "disagree": 0}, "mean_difference": -80.0, "mean_absolute_difference_as_percent_of_the_mean_size": 3.7, "mean_absolute_difference_in_changes_between_members_as_percent_of_their_mean_size": 15.4}, "PBEsol against r²SCAN+rVV10": {"on_each_member's_sign": {"agree": 2, "disagree": 0}, "on_each_pair's_order": {"agree": 1, "disagree": 0}, "mean_difference": -71.0, "mean_absolute_difference_as_percent_of_the_mean_size": 3.3, "mean_absolute_difference_in_changes_between_members_as_percent_of_their_mean_size": 0.0}}}, {"quantity": "the harmonic wavenumber of the mean umbrella of MH₃, after the step, in cm⁻¹", "methods_and_checks": ["Plane-wave PAW DFT on slabs in VASP 6.6.1, with each method's force constants at its own minimum, for the atoms around the named group alone. In the quantity's name, M stands for an added group's central atom, A for one of the face's own atoms other than C, N, O or a chalcogen, and Hal for a halogen. A mean is over r²SCAN+rVV10's modes of that motion, by our code's assignment, whatever their phase or intensity, so neither it nor a highest mode need be where a member's band peaks. The other methods' modes are matched to those. Anharmonicity, which these values lack, lowers a stretch of H by about 4%, or more if it's hydrogen-bonded. Against 31 measured bands of groups on semiconductors, r²SCAN+rVV10's wavenumbers (with anharmonicity for stretches of H, and otherwise harmonic) are a median 0.6% off, or 12 cm⁻¹, with 12 too high. 30 are within 6%, and the worst is 7% off. Of 23 differences of 20 cm⁻¹ or more between like bands, 23 have the right sign, and their median error is 30%. That passed our marks, which were a median of 2.5%, nine in ten within 6%, four signs in five, and differences to 50%."], "members": [{"member": "(001)-2×1, at the two atoms of one dimer (bare Si and bare Si)", "note": "Here it's the mean umbrella of SiH₃ on Si.", "r²SCAN+rVV10": 858.0, "rev-vdW-DF2": 829.0, "PBEsol": 804.0}, {"member": "(111)-2×2 with adatoms, at an adatom and the nearest rest atom (bare Si and bare Si)", "note": "Here it's the mean umbrella of SiH₃ on Si.", "r²SCAN+rVV10": 857.0, "rev-vdW-DF2": 830.0, "PBEsol": 799.0}], "agreement": {"margin": 10.0, "all methods": {"on_each_member's_sign": {"agree": 2, "disagree": 0}, "on_each_pair's_order": {"agree": 0, "disagree": 0, "too_close_to_tell": 1}}, "rev-vdW-DF2 against r²SCAN+rVV10": {"on_each_member's_sign": {"agree": 2, "disagree": 0}, "on_each_pair's_order": {"agree": 0, "disagree": 0, "too_close_to_tell": 1}, "mean_difference": -28.0, "mean_absolute_difference_as_percent_of_the_mean_size": 3.3, "mean_absolute_difference_in_changes_between_members_as_percent_of_their_mean_size": null}, "PBEsol against r²SCAN+rVV10": {"on_each_member's_sign": {"agree": 2, "disagree": 0}, "on_each_pair's_order": {"agree": 0, "disagree": 0, "too_close_to_tell": 1}, "mean_difference": -56.0, "mean_absolute_difference_as_percent_of_the_mean_size": 6.5, "mean_absolute_difference_in_changes_between_members_as_percent_of_their_mean_size": null}}}, {"quantity": "the harmonic wavenumber of the highest heavy-atom stretch of MH₃, after the step, in cm⁻¹", "methods_and_checks": ["Plane-wave PAW DFT on slabs in VASP 6.6.1, with each method's force constants at its own minimum, for the atoms around the named group alone. In the quantity's name, M stands for an added group's central atom, A for one of the face's own atoms other than C, N, O or a chalcogen, and Hal for a halogen. A mean is over r²SCAN+rVV10's modes of that motion, by our code's assignment, whatever their phase or intensity, so neither it nor a highest mode need be where a member's band peaks. The other methods' modes are matched to those. Anharmonicity, which these values lack, lowers a stretch of H by about 4%, or more if it's hydrogen-bonded. Against 31 measured bands of groups on semiconductors, r²SCAN+rVV10's wavenumbers (with anharmonicity for stretches of H, and otherwise harmonic) are a median 0.6% off, or 12 cm⁻¹, with 12 too high. 30 are within 6%, and the worst is 7% off. Of 23 differences of 20 cm⁻¹ or more between like bands, 23 have the right sign, and their median error is 30%. That passed our marks, which were a median of 2.5%, nine in ten within 6%, four signs in five, and differences to 50%."], "members": [{"member": "(001)-2×1, at the two atoms of one dimer (bare Si and bare Si)", "note": "Here it's the highest heavy-atom stretch of SiH₃ on Si.", "r²SCAN+rVV10": 467.0, "rev-vdW-DF2": 452.0, "PBEsol": 453.0}, {"member": "(111)-2×2 with adatoms, at an adatom and the nearest rest atom (bare Si and bare Si)", "note": "Here it's the highest heavy-atom stretch of SiH₃ on Si.", "r²SCAN+rVV10": 457.0, "rev-vdW-DF2": 443.0, "PBEsol": 447.0}], "agreement": {"margin": 10.0, "all methods": {"on_each_member's_sign": {"agree": 2, "disagree": 0}, "on_each_pair's_order": {"agree": 0, "disagree": 0, "too_close_to_tell": 1}}, "rev-vdW-DF2 against r²SCAN+rVV10": {"on_each_member's_sign": {"agree": 2, "disagree": 0}, "on_each_pair's_order": {"agree": 0, "disagree": 0, "too_close_to_tell": 1}, "mean_difference": -14.5, "mean_absolute_difference_as_percent_of_the_mean_size": 3.1, "mean_absolute_difference_in_changes_between_members_as_percent_of_their_mean_size": null}, "PBEsol against r²SCAN+rVV10": {"on_each_member's_sign": {"agree": 2, "disagree": 0}, "on_each_pair's_order": {"agree": 0, "disagree": 0, "too_close_to_tell": 1}, "mean_difference": -12.0, "mean_absolute_difference_as_percent_of_the_mean_size": 2.6, "mean_absolute_difference_in_changes_between_members_as_percent_of_their_mean_size": null}}}]}